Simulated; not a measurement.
{"material": "Mo₀.₅W₀.₅Se₂ on PtSSe", "family": "stacked monolayers of transition-metal dichalcogenides", "design": {"first": "PtSSe", "second": "Mo0.5W0.5Se2"}, "what": "The band offsets of one monolayer on another. The barrier for an electron is the second sheet's conduction edge less the first's, and for a hole the first's valence edge less the second's. Where a sheet's two faces are of different elements, the one named last faces the other sheet. A polar sheet's free structure may be given either way up. No sheet's stability was tested. Structures are Cartesian, in Å.", "method": "Each free sheet is relaxed in r²SCAN+rVV10 within its structure type, after a rough relaxation in PBEsol. Its band edges against the vacuum are HSE06's, with r²SCAN's shift by spin–orbit coupling. A slightly strained common cell, relaxed in r²SCAN+rVV10, adds the dipole that joining makes. It stands for a twisted or incommensurate stack, on which the spacing and binding depend. The sheets' mixing of states and screening of each other are left out, as are excitons, and an alloy is one ordered cell. All is in VASP, without spin polarisation.", "check_against_measurements": {"summary": "Five measured barriers for electrons, all between dichalcogenides of Mo, W or Pt, were missed by 0.07 eV on average, and the difference between two that share a sheet by 0.13 eV, against 0.29 for predicting no change. Three are differences of excitons' energies that neglect their binding, so are probably too small (Baranowski 2017, Catanzaro 2023, Zhao 2024), one is converted from a valence offset (Li 2021, with Goryca 2019's gaps), and the only one from tunnelling spectra was missed by 0.26 eV (Zhang 2025). No polar sheet, no sheet of Zr, Hf or Pd, and no gap or binding energy was checked.", "properties": {"barrier for electrons": {"bar": "missed, with only five measured junctions and four independent changes, where it asks for six of each (their error in a change was 0.13 eV, against 0.29 for predicting none)", "least_change_taken_as_resolved": "0.3 eV"}}, "failed": {"barrier for holes": "an error in a change of 1.12 eV, against a bar of 0.35 and 1.07 for predicting no change, mostly through three doubtful measurements among nine"}}, "caution": "Some of these results are doubtful; see the notes after them.", "first": {"name": "PtSSe", "formula": "PtSeS", "structure_type": "octahedra, like CdI₂", "edges_against_the_facing_vacuum_eV": {"r2SCAN": {"valence": -5.9, "conduction": -4.115}, "HSE06": {"valence": -6.179, "conduction": -3.911}, "HSE06_with_spin_orbit_shift": {"valence": -6.042, "conduction": -3.931}}, "edges_in_this_cell's_zone": ["Γ", "0.45 Å⁻¹ from Γ"], "gap_eV": 2.111, "least_direct_gap_eV": 2.29, "vacuum_rise_from_far_to_facing_side_eV": -0.744, "before_relaxing": {"symbols": ["S", "Pt", "Se"], "cell": [[3.4463, 0.0, 0.0], [-1.72315, 2.984583, 0.0], [0.0, 0.0, 16.970596]], "positions": [[-0.0, 1.989722, 7.0], [0.0, 0.0, 8.359818], [1.72315, 0.994861, 9.970596]]}, "relaxed": {"symbols": ["S", "Pt", "Se"], "cell": [[3.606292, 0.0, 0.0], [-1.803146, 3.12314, 0.0], [0.0, 0.0, 16.576884]], "positions": [[-0.0, 2.082093, 7.0], [-0.0, 0.0, 8.224162], [1.803146, 1.041047, 9.576884]]}}, "second": {"name": "Mo0.5W0.5Se2", "formula": "MoWSe4", "structure_type": "trigonal prisms, with the metals ordered in a 2×2 cell", "edges_against_the_facing_vacuum_eV": {"r2SCAN": {"valence": -5.431, "conduction": -3.841}, "HSE06": {"valence": -5.625, "conduction": -3.689}, "HSE06_with_spin_orbit_shift": {"valence": -5.459, "conduction": -3.7}}, "edges_in_this_cell's_zone": ["K", "K"], "gap_eV": 1.759, "least_direct_gap_eV": 1.759, "vacuum_rise_from_far_to_facing_side_eV": -0.0, "before_relaxing": {"symbols": ["Se", "Mo", "Se", "Se", "Mo", "Se", "Se", "W", "Se", "Se", "W", "Se"], "cell": [[6.7072, 0.0, 0.0], [-3.3536, 5.808606, 0.0], [0.0, 0.0, 17.349461]], "positions": [[-0.0, 1.936202, 7.0], [0.0, 0.0, 8.674731], [-0.0, 1.936202, 10.349461], [-1.6768, 4.840505, 7.0], [-1.6768, 2.904303, 8.674731], [-1.6768, 4.840505, 10.349461], [3.3536, 1.936202, 7.0], [3.3536, 0.0, 8.674731], [3.3536, 1.936202, 10.349461], [1.6768, 4.840505, 7.0], [1.6768, 2.904303, 8.674731], [1.6768, 4.840505, 10.349461]]}, "relaxed": {"symbols": ["Se", "Mo", "Se", "Se", "Mo", "Se", "Se", "W", "Se", "Se", "W", "Se"], "cell": [[6.614551, 0.000337, 0.0], [-3.306984, 5.727864, 0.0], [0.0, 0.0, 17.327171]], "positions": [[0.001063, 1.909902, 7.0], [0.004813, 0.002779, 8.663585], [0.001063, 1.909902, 10.327171], [-1.652429, 4.773834, 7.0], [-1.648679, 2.866711, 8.663585], [-1.652429, 4.773834, 10.327171], [3.306635, 1.909087, 7.002465], [-0.004978, 5.72499, 8.663585], [3.306635, 1.909087, 10.324706], [1.653143, 4.773019, 7.002465], [1.648514, 2.861058, 8.663585], [1.653143, 4.773019, 10.324706]]}}, "alignment": "type II, with electrons in PtSSe and holes in Mo₀.₅W₀.₅Se₂, 1.57 eV apart", "barriers_from_first_into_second_eV": {"electron": 0.189, "hole": -0.541}, "stack": {"principal_strains": [[0.0088, 0.0087], [-0.0085, -0.0085]], "spacing_A": 3.525, "rigid_binding_meV_per_A2": 16.03, "rise_of_second_sheet_by_the_dipole_eV": -0.042, "before_relaxing": {"symbols": ["S", "Pt", "Se", "S", "Pt", "Se", "S", "Pt", "Se", "S", "Pt", "Se", "S", "Pt", "Se", "S", "Pt", "Se", "S", "Pt", "Se", "S", "Pt", "Se", "S", "Pt", "Se", "S", "Pt", "Se", "S", "Pt", "Se", "S", "Pt", "Se", "S", "Pt", "Se", "Se", "Mo", "Se", "Se", "Mo", "Se", "Se", "W", "Se", "Se", "W", "Se", "Se", "Mo", "Se", "Se", "Mo", "Se", "Se", "W", "Se", "Se", "W", "Se", "Se", "Mo", "Se", "Se", "Mo", "Se", "Se", "W", "Se", "Se", "W", "Se", "Se", "Mo", "Se", "Se", "Mo", "Se", "Se", "W", "Se", "Se", "W", "Se"], "cell": [[13.116374, 0.0, 0.0], [-6.557598, 11.358774, 0.0], [0.0, 0.0, 23.180055]], "positions": [[-1.51296, 9.028769, 7.0], [-3.026312, 10.485022, 8.224162], [-3.530893, 8.446268, 9.576884], [2.018327, 8.155017, 7.0], [0.504975, 9.61127, 8.224162], [0.000393, 7.572516, 9.576884], [5.549613, 7.281266, 7.0], [4.036261, 8.737518, 8.224162], [3.531679, 6.698764, 9.576884], [9.080899, 6.407514, 7.0], [7.567547, 7.863767, 8.224162], [7.062966, 5.825012, 9.576884], [-0.504189, 5.533762, 7.0], [-2.017541, 6.990015, 8.224162], [-2.522123, 4.95126, 9.576884], [3.027097, 4.66001, 7.0], [1.513745, 6.116263, 8.224162], [1.009164, 4.077508, 9.576884], [6.558383, 3.786258, 7.0], [5.045031, 5.242511, 8.224162], [4.54045, 3.203757, 9.576884], [10.08967, 2.912506, 7.0], [8.576318, 4.368759, 8.224162], [8.071736, 2.330005, 9.576884], [0.504581, 2.038755, 7.0], [-1.008771, 3.495007, 8.224162], [11.603022, 1.456253, 9.576884], [4.035868, 1.165003, 7.0], [2.522516, 2.621256, 8.224162], [2.017934, 0.582501, 9.576884], [7.567154, 0.291251, 7.0], [6.053802, 1.747504, 8.224162], [-1.008378, 11.067523, 9.576884], [4.540842, 10.776273, 7.0], [9.585088, 0.873752, 8.224162], [2.522909, 10.193771, 9.576884], [-5.044246, 9.902521, 7.0], [0.0, 0.0, 8.224162], [6.054195, 9.320019, 9.576884], [3.588332, 3.955705, 16.180055], [3.584616, 5.846632, 14.51647], [3.588332, 3.955705, 12.852884], [5.227732, 1.116011, 16.180055], [5.224016, 3.006938, 14.51647], [5.227732, 1.116011, 12.852884], [0.310928, 3.95668, 16.17759], [3.594318, 0.173016, 14.51647], [0.310928, 3.95668, 12.855349], [1.950327, 1.116987, 16.17759], [1.954919, 3.01271, 14.51647], [1.950327, 1.116987, 12.855349], [0.309533, 9.635092, 16.180055], [0.305817, 11.526019, 14.51647], [0.309533, 9.635092, 12.852884], [1.948933, 6.795398, 16.180055], [1.945217, 8.686325, 14.51647], [1.948933, 6.795398, 12.852884], [-2.967871, 9.636067, 16.17759], [0.315519, 5.852403, 14.51647], [-2.967871, 9.636067, 12.855349], [-1.328472, 6.796373, 16.17759], [-1.32388, 8.692097, 14.51647], [-1.328472, 6.796373, 12.855349], [10.14652, 3.955705, 16.180055], [10.142803, 5.846632, 14.51647], [10.14652, 3.955705, 12.852884], [11.785919, 1.116011, 16.180055], [11.782203, 3.006938, 14.51647], [11.785919, 1.116011, 12.852884], [6.869115, 3.95668, 16.17759], [10.152505, 0.173016, 14.51647], [6.869115, 3.95668, 12.855349], [8.508515, 1.116987, 16.17759], [8.513106, 3.01271, 14.51647], [8.508515, 1.116987, 12.855349], [6.867721, 9.635092, 16.180055], [6.864004, 11.526019, 14.51647], [6.867721, 9.635092, 12.852884], [8.50712, 6.795398, 16.180055], [8.503404, 8.686325, 14.51647], [8.50712, 6.795398, 12.852884], [3.590316, 9.636067, 16.17759], [6.873706, 5.852403, 14.51647], [3.590316, 9.636067, 12.855349], [5.229716, 6.796373, 16.17759], [5.234307, 8.692097, 14.51647], [5.229716, 6.796373, 12.855349]]}, "relaxed": {"symbols": ["S", "Pt", "Se", "S", "Pt", "Se", "S", "Pt", "Se", "S", "Pt", "Se", "S", "Pt", "Se", "S", "Pt", "Se", "S", "Pt", "Se", "S", "Pt", "Se", "S", "Pt", "Se", "S", "Pt", "Se", "S", "Pt", "Se", "S", "Pt", "Se", "S", "Pt", "Se", "Se", "Mo", "Se", "Se", "Mo", "Se", "Se", "W", "Se", "Se", "W", "Se", "Se", "Mo", "Se", "Se", "Mo", "Se", "Se", "W", "Se", "Se", "W", "Se", "Se", "Mo", "Se", "Se", "Mo", "Se", "Se", "W", "Se", "Se", "W", "Se", "Se", "Mo", "Se", "Se", "Mo", "Se", "Se", "W", "Se", "Se", "W", "Se"], "cell": [[13.116374, 0.0, 0.0], [-6.557598, 11.358774, 0.0], [0.0, 0.0, 23.42191]], "positions": [[-1.512789, 9.027384, 7.000897], [-3.025365, 10.48268, 8.210031], [-3.532917, 8.443524, 9.547966], [2.016392, 8.156076, 7.001067], [0.504049, 9.611141, 8.211523], [0.001929, 7.574044, 9.550082], [5.54844, 7.280266, 7.002072], [4.034323, 8.73738, 8.210932], [3.531644, 6.698361, 9.548666], [9.081211, 6.409772, 7.001042], [7.566787, 7.862196, 8.212189], [7.06193, 5.824891, 9.550506], [-0.502584, 5.535484, 7.001323], [-2.016816, 6.989915, 8.211995], [-2.520342, 4.956277, 9.545717], [3.026011, 4.659514, 7.000887], [1.514778, 6.117577, 8.211867], [1.015422, 4.078296, 9.542177], [6.558797, 3.785931, 7.001081], [5.045325, 5.24226, 8.213383], [4.544677, 3.200642, 9.547223], [10.08905, 2.91387, 7.001806], [8.575572, 4.369612, 8.21311], [8.070998, 2.333245, 9.547631], [0.505312, 2.038283, 7.002121], [-1.008227, 3.497117, 8.209725], [11.600633, 1.46033, 9.538749], [4.037753, 1.164026, 7.001422], [2.524417, 2.620882, 8.210219], [2.019686, 0.57716, 9.539994], [7.568003, 0.289509, 7.0], [6.053973, 1.746959, 8.212124], [-1.008185, 11.064563, 9.54869], [4.539795, 10.776415, 7.001921], [9.583092, 0.874814, 8.210138], [2.518614, 10.196175, 9.547047], [-5.044955, 9.901723, 7.002108], [-0.000614, -0.000974, 8.211834], [6.04751, 9.317364, 9.544081], [3.589716, 3.957365, 16.419205], [3.584646, 5.848329, 14.743276], [3.585093, 3.960149, 13.069359], [5.229219, 1.116338, 16.418426], [5.223031, 3.008175, 14.743358], [5.227826, 1.120169, 13.067133], [0.308948, 3.956962, 16.418287], [3.595627, 0.174242, 14.745819], [0.303714, 3.95493, 13.079715], [1.95063, 1.117263, 16.418965], [1.954047, 3.015631, 14.748264], [1.949386, 1.12269, 13.082098], [0.310449, 9.635721, 16.417557], [6.863316, 0.16698, 14.742476], [0.311235, 9.635711, 13.064254], [1.949728, 6.795695, 16.418154], [1.945091, 8.685718, 14.742503], [1.947789, 6.795068, 13.066212], [-2.968538, 9.635362, 16.416101], [0.314139, 5.853178, 14.744598], [-2.967432, 9.639902, 13.071579], [-1.329466, 6.796436, 16.415561], [-1.323499, 8.692496, 14.742223], [-1.33162, 6.79479, 13.069387], [10.146202, 3.956574, 16.419628], [-2.974106, 5.845782, 14.743433], [10.145252, 3.950841, 13.071091], [11.786381, 1.115387, 16.42191], [-1.33635, 3.005682, 14.749361], [11.789608, 1.112372, 13.080718], [6.86736, 3.956214, 16.415169], [10.152371, 0.170454, 14.746949], [6.866908, 3.955593, 13.067729], [8.507325, 1.11625, 16.416281], [8.511608, 3.011533, 14.744097], [8.510053, 1.113119, 13.071872], [6.869265, 9.634883, 16.420449], [0.307121, 0.167072, 14.750599], [6.874986, 9.638299, 13.074222], [8.508065, 6.794981, 16.418006], [-4.610914, 8.685898, 14.744733], [8.509342, 6.795255, 13.065482], [3.588796, 9.634288, 16.416525], [6.874187, 5.851868, 14.742571], [3.594141, 9.633193, 13.072828], [5.229494, 6.795767, 16.415409], [5.236351, 8.691898, 14.744913], [5.23195, 6.797502, 13.068542]]}}, "notes_on_the_results": {"warnings": ["One barrier is too near zero for this method to settle the type of alignment."]}, "run_times": ["r²SCAN+rVV10 relaxation of a free sheet in VASP, on 9×9 k-points (3 atoms): 334 s on 16 vCPUs (Intel Xeon).", "r²SCAN and HSE06 bands of a free sheet in VASP, on 18×18 k-points (3 atoms): 274 s on 16 vCPUs (AMD EPYC).", "r²SCAN bands of a free sheet with spin–orbit coupling in VASP, on 36×36 k-points (3 atoms): 374 s on 16 vCPUs (Intel Xeon).", "r²SCAN+rVV10 relaxation of a free sheet in VASP, on 5×5 k-points (12 atoms): 2,702 s on 16 vCPUs (Intel Xeon).", "r²SCAN and HSE06 bands of a free sheet in VASP, on 6×6 k-points (12 atoms): 463 s on 60 vCPUs (Intel Xeon).", "r²SCAN bands of a free sheet with spin–orbit coupling in VASP, on 6×6 k-points (12 atoms): 241 s on 60 vCPUs (Intel Xeon).", "r²SCAN+rVV10 search for the stack's spacing in VASP, on 2×2 k-points (87 atoms): 1,492 s on 60 vCPUs (AMD EPYC).", "r²SCAN+rVV10 relaxation of the stack in VASP, on 2×2 k-points (87 atoms): 1,574 s on 60 vCPUs (AMD EPYC).", "r²SCAN+rVV10 energy and dipole of the stack in VASP, on 2×2 k-points (87 atoms): 1,131 s on 60 vCPUs (AMD EPYC).", "r²SCAN+rVV10 energy and dipole of the stack's lower sheet in VASP, on 2×2 k-points (39 atoms): 287 s on 60 vCPUs (AMD EPYC).", "r²SCAN+rVV10 energy and dipole of the stack's upper sheet in VASP, on 2×2 k-points (48 atoms): 704 s on 60 vCPUs (AMD EPYC)."]}